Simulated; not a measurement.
{"material": "amorphous Be₀.₆Hf₀.₄O₁.₄ on Ge", "family": "amorphous insulators on silicon, germanium and other cubic channels", "design": {"channel": "Ge", "host": "Be", "guest": "Hf", "share": 0.4, "nitrogen": 0}, "what": "one periodic stack of amorphous Be₀.₆Hf₀.₄O₁.₄ and Ge(001), with two interfaces", "formula": "Be36Hf24Ge88O100", "method": "A stack is periodic, with two abrupt interfaces on Ge(001), and has no native oxide, interlayer, hydrogen or fixed charge. The insulator has just enough extra anions to take the electrons of the faces' cut bonds. The insulator was melted and quenched between the faces by the learned potential PET-MAD, with every mass set to 25 u, under restraints that keep the channel whole, its back bonds free of anions, the anions apart and the film unpolarised. Then r²SCAN relaxed it for up to about eight steps at one k-point, with the channel's inner planes held, and lined up the two sides by the potentials at their atoms. The insulator's edges are medians over 6 cells of the glass alone, which PET-MAD quenched and r²SCAN relaxed. They are from PBE0 with 1/ε∞ of exact exchange, in one snapshot of PET-MAD's zero-point and 300 K vibrations. The channel's edges are HSE06's at r²SCAN's lattice, with the valence edge raised as spin–orbit coupling raises r²SCAN's. The code is our DFT code, but for the channel's lattice and spin–orbit shift and the glass's ε∞, which are VASP's.", "check_against_measurements": {"summary": "This method failed its check, against internal photoemission from one group on 12 channels and photoemission from seven groups on silicon. Between channels, a change in the insulator's conduction edge over the channel's valence edge was 0.68 eV off (root mean square), where 0.5 was allowed and predicting no change gives 0.70. A change of insulator was 0.69 eV off for electrons, against 0.64, and 0.87 for holes, against 0.92. Without silica, both were about twice as far off as predicting no change. Against internal photoemission, the conduction edges of insulators other than silica lay 0.5 eV too low on silicon, on average, and 0.5 eV too high on germanium. Barriers for holes were 0.7 eV too high on average, and Al₂O₃'s and HfO₂'s on silicon 0.9 to 2.3 eV too high. Nine of the alloy channels weren't compared, SiGe among them. The channel's gap, which the barrier for electrons subtracts, is unchecked, as are the density, the permittivity and the bonds.", "properties": {}}, "caveats": ["The potential feels no long-range field, and it sets where the ions near the interface end up, and so the interface's dipole. Melting eight pairs again in r²SCAN moved their mean barriers by up to 0.7 eV, and the standard errors leave that out.", "A stack has a gap if r²SCAN gives it over 0.3 eV at its one k-point. The others are averaged in, and the mean is unsound if they are the majority.", "By our own rule, a cell is partly crystallised if its cations' strongest Bragg peak is over half a perfect crystal's. Glassy ones have 0.15 to 0.4 of it, and some lie between.", "The hybrid's gaps of these glasses can miss those of real films by about 2 eV either way. Silica's is 9.9 eV against a measured 8.9 (Afanas'ev and Stesmans, 2000)."], "this_stack": {"electron_barrier_ev": 3.807, "hole_barrier_ev": 2.526, "r2scan_gap_at_one_k_point_ev": 0.385}, "mean_of_all_stacks": {"electron_barrier_ev": 3.262, "hole_barrier_ev": 3.072, "percent_with_a_gap": 90.0}, "partly_crystallised": false, "strongest_bragg_peak_of_the_cations": 0.136, "mean_atom_of_the_channel_faces": {"bonds_to_insulator_anions": 1.938, "bonds_to_insulator_cations": 0.062, "bonds_along_the_face": 0.125, "share_with_under_four_bonds": 0.0}, "largest_force_left_ev_angstrom": 0.069, "quench_ps": 14.7, "structure_from_learned_potential": {"lattice_angstrom": [[11.361, 0.0, 0.0], [0.0, 11.361, 0.0], [0.0, 0.0, 30.332]], "sites_fractional": [["Ge", 0.0117, 0.0136, 0.467], ["Ge", 0.229, 0.2199, 0.4653], ["Ge", 0.0584, 0.5382, 0.4674], ["Ge", 0.2123, 0.7103, 0.4717], ["Ge", 0.5328, 0.0305, 0.4639], ["Ge", 0.736, 0.2407, 0.4686], ["Ge", 0.5167, 0.5013, 0.4673], ["Ge", 0.7202, 0.7228, 0.467], ["Ge", 0.1308, 0.3765, 0.4206], ["Ge", 0.3775, 0.1232, 0.4186], ["Ge", 0.1249, 0.8667, 0.4239], ["Ge", 0.3718, 0.6226, 0.4251], ["Ge", 0.626, 0.3699, 0.4187], ["Ge", 0.8735, 0.1264, 0.4213], ["Ge", 0.6308, 0.8769, 0.4201], ["Ge", 0.8816, 0.6193, 0.426], ["Ge", 0.999, 0.2529, 0.3756], ["Ge", 0.2494, 0.9936, 0.3756], ["Ge", 0.9959, 0.7492, 0.3761], ["Ge", 0.2554, 0.5001, 0.3744], ["Ge", 0.498, 0.2506, 0.3732], ["Ge", 0.7542, 0.0004, 0.374], ["Ge", 0.4967, 0.7508, 0.3768], ["Ge", 0.7546, 0.4993, 0.376], ["Ge", 0.125, 0.125, 0.3277], ["Ge", 0.375, 0.375, 0.3277], ["Ge", 0.125, 0.625, 0.3277], ["Ge", 0.375, 0.875, 0.3277], ["Ge", 0.625, 0.125, 0.3277], ["Ge", 0.875, 0.375, 0.3277], ["Ge", 0.625, 0.625, 0.3277], ["Ge", 0.875, 0.875, 0.3277], ["Ge", 0.0, 0.0, 0.2809], ["Ge", 0.25, 0.25, 0.2809], ["Ge", 0.0, 0.5, 0.2809], ["Ge", 0.25, 0.75, 0.2809], ["Ge", 0.5, 0.0, 0.2809], ["Ge", 0.75, 0.25, 0.2809], ["Ge", 0.5, 0.5, 0.2809], ["Ge", 0.75, 0.75, 0.2809], ["Ge", 0.125, 0.375, 0.2341], ["Ge", 0.375, 0.125, 0.2341], ["Ge", 0.125, 0.875, 0.2341], ["Ge", 0.375, 0.625, 0.2341], ["Ge", 0.625, 0.375, 0.2341], ["Ge", 0.875, 0.125, 0.2341], ["Ge", 0.625, 0.875, 0.2341], ["Ge", 0.875, 0.625, 0.2341], ["Ge", 0.0, 0.25, 0.1873], ["Ge", 0.25, 0.0, 0.1873], ["Ge", 0.0, 0.75, 0.1873], ["Ge", 0.25, 0.5, 0.1873], ["Ge", 0.5, 0.25, 0.1873], ["Ge", 0.75, 0.0, 0.1873], ["Ge", 0.5, 0.75, 0.1873], ["Ge", 0.75, 0.5, 0.1873], ["Ge", 0.125, 0.125, 0.1405], ["Ge", 0.375, 0.375, 0.1405], ["Ge", 0.125, 0.625, 0.1405], ["Ge", 0.375, 0.875, 0.1405], ["Ge", 0.625, 0.125, 0.1405], ["Ge", 0.875, 0.375, 0.1405], ["Ge", 0.625, 0.625, 0.1405], ["Ge", 0.875, 0.875, 0.1405], ["Ge", 0.9963, 0.0048, 0.0925], ["Ge", 0.246, 0.2544, 0.0921], ["Ge", 0.0009, 0.5014, 0.0905], ["Ge", 0.2557, 0.7464, 0.0967], ["Ge", 0.5062, 0.9952, 0.0939], ["Ge", 0.7492, 0.2545, 0.0929], ["Ge", 0.4991, 0.5037, 0.0907], ["Ge", 0.7537, 0.7458, 0.0895], ["Ge", 0.1295, 0.3827, 0.0413], ["Ge", 0.3818, 0.1271, 0.0517], ["Ge", 0.1313, 0.8741, 0.0535], ["Ge", 0.3988, 0.6586, 0.0467], ["Ge", 0.63, 0.3787, 0.0428], ["Ge", 0.8748, 0.1355, 0.045], ["Ge", 0.6339, 0.8786, 0.043], ["Ge", 0.883, 0.6282, 0.0387], ["Ge", 0.9874, 0.2641, 0.9949], ["Ge", 0.2699, 0.9854, 0.009], ["Ge", 0.0359, 0.7548, 0.9981], ["Ge", 0.255, 0.5419, 0.0065], ["Ge", 0.5134, 0.231, 0.002], ["Ge", 0.7422, 0.0246, 0.9954], ["Ge", 0.5009, 0.8096, 0.9826], ["Ge", 0.7738, 0.482, 0.9904], ["Hf", 0.6007, 0.3442, 0.6537], ["O", 0.0224, 0.5841, 0.811], ["O", 0.9854, 0.0359, 0.6001], ["Be", 0.4414, 0.8079, 0.7337], ["Hf", 0.227, 0.6279, 0.7012], ["Be", 0.8445, 0.819, 0.6738], ["O", 0.9031, 0.2748, 0.6986], ["Be", 0.3506, 0.3721, 0.9391], ["O", 0.8051, 0.3271, 0.5068], ["O", 0.5846, 0.9615, 0.617], ["O", 0.3091, 0.4037, 0.5895], ["Be", 0.972, 0.9169, 0.7055], ["O", 0.2321, 0.3129, 0.9195], ["Be", 0.1113, 0.9819, 0.6024], ["O", 0.8404, 0.1898, 0.5744], ["O", 0.6979, 0.077, 0.7282], ["O", 0.5834, 0.896, 0.9393], ["O", 0.5676, 0.8623, 0.7181], ["Be", 0.332, 0.6696, 0.7909], ["Hf", 0.5867, 0.7664, 0.8901], ["O", 0.236, 0.284, 0.7575], ["O", 0.2563, 0.7568, 0.5228], ["O", 0.4761, 0.0534, 0.7391], ["Be", 0.6976, 0.2409, 0.8861], ["Be", 0.3074, 0.9254, 0.6921], ["O", 0.7154, 0.5, 0.7927], ["O", 0.7726, 0.5263, 0.9344], ["Be", 0.1564, 0.9974, 0.7532], ["O", 0.8708, 0.4996, 0.7234], ["O", 0.4013, 0.9608, 0.6566], ["Hf", 0.8663, 0.1407, 0.7503], ["Hf", 0.9043, 0.1548, 0.6414], ["O", 0.9581, 0.9653, 0.8712], ["Be", 0.8136, 0.3904, 0.6986], ["O", 0.0573, 0.9047, 0.7462], ["O", 0.6897, 0.8235, 0.7835], ["O", 0.2069, 0.7541, 0.8022], ["O", 0.0172, 0.3032, 0.8308], ["Hf", 0.418, 0.3075, 0.5575], ["O", 0.0158, 0.5054, 0.921], ["O", 0.1149, 0.5664, 0.5901], ["O", 0.2122, 0.0202, 0.8012], ["Be", 0.4759, 0.8638, 0.6221], ["Be", 0.8936, 0.0567, 0.5606], ["O", 0.7509, 0.5974, 0.5917], ["O", 0.7535, 0.7748, 0.5198], ["O", 0.4951, 0.1947, 0.671], ["O", 0.5057, 0.6882, 0.946], ["Hf", 0.6662, 0.6422, 0.649], ["Be", 0.2579, 0.8274, 0.5654], ["Be", 0.5576, 0.0405, 0.9336], ["Hf", 0.6489, 0.1008, 0.5827], ["O", 0.0628, 0.2348, 0.6424], ["O", 0.8096, 0.2732, 0.7898], ["Hf", 0.0854, 0.9829, 0.9128], ["Be", 0.1867, 0.1801, 0.6364], ["O", 0.7599, 0.4283, 0.6485], ["O", 0.1201, 0.1179, 0.4833], ["Hf", 0.3681, 0.6002, 0.8927], ["O", 0.1914, 0.5959, 0.8897], ["O", 0.4278, 0.046, 0.9131], ["O", 0.4499, 0.2893, 0.9563], ["O", 0.2185, 0.0672, 0.6118], ["O", 0.037, 0.183, 0.9497], ["O", 0.0614, 0.6677, 0.7199], ["Hf", 0.7258, 0.5221, 0.8586], ["Hf", 0.0408, 0.7412, 0.7807], ["O", 0.3205, 0.5634, 0.7487], ["Be", 0.4296, 0.987, 0.5481], ["O", 0.2212, 0.0414, 0.9579], ["O", 0.3718, 0.8979, 0.5807], ["O", 0.3389, 0.2262, 0.8399], ["O", 0.459, 0.3191, 0.7466], ["Hf", 0.0974, 0.2956, 0.7062], ["O", 0.48, 0.4257, 0.5147], ["O", 0.0313, 0.8456, 0.952], ["Hf", 0.3124, 0.8829, 0.8277], ["O", 0.6275, 0.1249, 0.8972], ["O", 0.5564, 0.5728, 0.877], ["Be", 0.2935, 0.3324, 0.8735], ["Be", 0.7615, 0.5531, 0.7459], ["Be", 0.3463, 0.0161, 0.6121], ["O", 0.8757, 0.4273, 0.8677], ["Be", 0.2363, 0.5115, 0.6048], ["O", 0.6438, 0.3603, 0.876], ["O", 0.8082, 0.0079, 0.9441], ["O", 0.1088, 0.466, 0.6964], ["O", 0.298, 0.5931, 0.6417], ["Be", 0.9783, 0.5533, 0.6968], ["O", 0.3987, 0.4158, 0.8895], ["O", 0.7109, 0.1416, 0.6436], ["O", 0.2362, 0.9118, 0.8894], ["O", 0.3606, 0.8842, 0.9743], ["O", 0.5821, 0.2867, 0.5898], ["Hf", 0.801, 0.0279, 0.8774], ["O", 0.9346, 0.59, 0.6469], ["O", 0.8778, 0.3636, 0.9697], ["Be", 0.7907, 0.6987, 0.5632], ["Hf", 0.5782, 0.0328, 0.6804], ["O", 0.3179, 0.7886, 0.7047], ["O", 0.5984, 0.164, 0.8085], ["O", 0.4496, 0.1077, 0.5713], ["O", 0.4657, 0.9468, 0.5035], ["Hf", 0.0617, 0.4724, 0.8551], ["O", 0.5243, 0.5028, 0.6481], ["O", 0.2456, 0.0277, 0.7156], ["O", 0.7419, 0.7924, 0.6456], ["Be", 0.1445, 0.215, 0.92], ["O", 0.9146, 0.4202, 0.581], ["Be", 0.8279, 0.8826, 0.7738], ["O", 0.3264, 0.5041, 0.9573], ["Hf", 0.4766, 0.1311, 0.8575], ["O", 0.6294, 0.1359, 0.4935], ["Be", 0.1176, 0.5846, 0.9311], ["O", 0.5056, 0.7228, 0.6314], ["O", 0.3068, 0.2466, 0.5125], ["O", 0.6894, 0.646, 0.7176], ["O", 0.6839, 0.9032, 0.858], ["O", 0.8923, 0.799, 0.8074], ["O", 0.1465, 0.8477, 0.5941], ["O", 0.6013, 0.1037, 0.9812], ["O", 0.9084, 0.7685, 0.5687], ["O", 0.4146, 0.7809, 0.7818], ["O", 0.6806, 0.3473, 0.7162], ["O", 0.5079, 0.4071, 0.8167], ["Be", 0.8919, 0.4505, 0.922], ["Hf", 0.0206, 0.722, 0.6134], ["Be", 0.4352, 0.6054, 0.6379], ["Be", 0.322, 0.9696, 0.9276], ["O", 0.7404, 0.696, 0.8634], ["Be", 0.8801, 0.2939, 0.838], ["O", 0.0469, 0.1644, 0.7591], ["O", 0.6176, 0.6137, 0.482], ["O", 0.4624, 0.9847, 0.8238], ["Hf", 0.6348, 0.3277, 0.7794], ["Be", 0.8474, 0.5005, 0.6159], ["O", 0.9407, 0.9713, 0.5158], ["Hf", 0.3501, 0.4189, 0.7891], ["Be", 0.6847, 0.7814, 0.7331], ["Hf", 0.1554, 0.1986, 0.8158], ["O", 0.4193, 0.7721, 0.8709], ["O", 0.8094, 0.0166, 0.7955], ["Hf", 0.6123, 0.992, 0.7801], ["O", 0.2136, 0.3887, 0.8341], ["O", 0.0479, 0.4621, 0.5155], ["O", 0.7706, 0.9847, 0.561], ["Hf", 0.3662, 0.1832, 0.72], ["O", 0.142, 0.64, 0.9786], ["O", 0.9266, 0.0472, 0.6929], ["O", 0.1352, 0.1345, 0.8786], ["O", 0.2526, 0.2446, 0.6737], ["Be", 0.5224, 0.4289, 0.868], ["Be", 0.0288, 0.4798, 0.5648], ["O", 0.9773, 0.835, 0.6614], ["Be", 0.8549, 0.3185, 0.5544], ["O", 0.8213, 0.2028, 0.8714], ["Be", 0.7637, 0.7956, 0.829], ["Be", 0.8421, 0.8782, 0.5397], ["O", 0.3532, 0.5755, 0.8271], ["O", 0.8329, 0.8499, 0.7231]]}, "structure_after_r2scan": {"lattice_angstrom": [[11.361, 0.0, 0.0], [0.0, 11.361, 0.0], [0.0, 0.0, 30.332]], "sites_fractional": [["Ge", 0.0048, 0.0125, 0.4693], ["Ge", 0.2211, 0.2196, 0.4676], ["Ge", 0.056, 0.5362, 0.4692], ["Ge", 0.206, 0.7088, 0.4726], ["Ge", 0.5297, 0.0275, 0.4677], ["Ge", 0.732, 0.2413, 0.4693], ["Ge", 0.5132, 0.5017, 0.4668], ["Ge", 0.7155, 0.7226, 0.4675], ["Ge", 0.1261, 0.3755, 0.4207], ["Ge", 0.375, 0.1229, 0.4212], ["Ge", 0.121, 0.8671, 0.4247], ["Ge", 0.3675, 0.624, 0.4254], ["Ge", 0.6233, 0.3695, 0.4184], ["Ge", 0.8706, 0.1266, 0.4219], ["Ge", 0.6263, 0.8779, 0.4203], ["Ge", 0.8792, 0.6188, 0.4263], ["Ge", 0.9974, 0.2511, 0.3758], ["Ge", 0.2482, 0.9938, 0.377], ["Ge", 0.9947, 0.7483, 0.3762], ["Ge", 0.2532, 0.4985, 0.3747], ["Ge", 0.4954, 0.2481, 0.3738], ["Ge", 0.7525, 0.9997, 0.3743], ["Ge", 0.4947, 0.7491, 0.3772], ["Ge", 0.7533, 0.4991, 0.3765], ["Ge", 0.125, 0.125, 0.3277], ["Ge", 0.375, 0.375, 0.3277], ["Ge", 0.125, 0.625, 0.3277], ["Ge", 0.375, 0.875, 0.3277], ["Ge", 0.625, 0.125, 0.3277], ["Ge", 0.875, 0.375, 0.3277], ["Ge", 0.625, 0.625, 0.3277], ["Ge", 0.875, 0.875, 0.3277], ["Ge", 0.0, 0.0, 0.2809], ["Ge", 0.25, 0.25, 0.2809], ["Ge", 0.0, 0.5, 0.2809], ["Ge", 0.25, 0.75, 0.2809], ["Ge", 0.5, 0.0, 0.2809], ["Ge", 0.75, 0.25, 0.2809], ["Ge", 0.5, 0.5, 0.2809], ["Ge", 0.75, 0.75, 0.2809], ["Ge", 0.125, 0.375, 0.2341], ["Ge", 0.375, 0.125, 0.2341], ["Ge", 0.125, 0.875, 0.2341], ["Ge", 0.375, 0.625, 0.2341], ["Ge", 0.625, 0.375, 0.2341], ["Ge", 0.875, 0.125, 0.2341], ["Ge", 0.625, 0.875, 0.2341], ["Ge", 0.875, 0.625, 0.2341], ["Ge", 0.0, 0.25, 0.1873], ["Ge", 0.25, 0.0, 0.1873], ["Ge", 0.0, 0.75, 0.1873], ["Ge", 0.25, 0.5, 0.1873], ["Ge", 0.5, 0.25, 0.1873], ["Ge", 0.75, 0.0, 0.1873], ["Ge", 0.5, 0.75, 0.1873], ["Ge", 0.75, 0.5, 0.1873], ["Ge", 0.125, 0.125, 0.1405], ["Ge", 0.375, 0.375, 0.1405], ["Ge", 0.125, 0.625, 0.1405], ["Ge", 0.375, 0.875, 0.1405], ["Ge", 0.625, 0.125, 0.1405], ["Ge", 0.875, 0.375, 0.1405], ["Ge", 0.625, 0.625, 0.1405], ["Ge", 0.875, 0.875, 0.1405], ["Ge", 0.9946, 0.0044, 0.0938], ["Ge", 0.2452, 0.254, 0.0933], ["Ge", 0.0001, 0.5009, 0.0913], ["Ge", 0.2553, 0.7464, 0.0973], ["Ge", 0.5053, 0.9956, 0.0948], ["Ge", 0.7476, 0.2544, 0.0937], ["Ge", 0.4976, 0.5043, 0.0914], ["Ge", 0.7517, 0.7465, 0.0907], ["Ge", 0.127, 0.3803, 0.0422], ["Ge", 0.3776, 0.1243, 0.0527], ["Ge", 0.1278, 0.8725, 0.0548], ["Ge", 0.3942, 0.6555, 0.0465], ["Ge", 0.625, 0.376, 0.0438], ["Ge", 0.8699, 0.1318, 0.0462], ["Ge", 0.6311, 0.8784, 0.044], ["Ge", 0.8788, 0.6264, 0.0403], ["Ge", 0.9811, 0.2627, 0.9984], ["Ge", 0.2654, 0.9826, 0.0109], ["Ge", 0.0307, 0.7511, 0.0009], ["Ge", 0.2485, 0.5398, 0.008], ["Ge", 0.5079, 0.2285, 0.0038], ["Ge", 0.7354, 0.0245, 0.996], ["Ge", 0.4965, 0.8072, 0.9858], ["Ge", 0.7694, 0.4784, 0.9936], ["Hf", 0.5892, 0.3458, 0.6547], ["O", 0.0116, 0.5813, 0.8128], ["O", 0.9658, 0.0339, 0.6024], ["Be", 0.428, 0.8018, 0.7362], ["Hf", 0.2114, 0.6235, 0.7028], ["Be", 0.8305, 0.8206, 0.6759], ["O", 0.8897, 0.2701, 0.7025], ["Be", 0.3406, 0.3692, 0.9406], ["O", 0.7973, 0.3298, 0.5078], ["O", 0.5625, 0.9678, 0.617], ["O", 0.3061, 0.4089, 0.5908], ["Be", 0.9589, 0.9153, 0.7076], ["O", 0.2212, 0.3097, 0.9223], ["Be", 0.0893, 0.979, 0.6041], ["O", 0.8265, 0.1913, 0.5755], ["O", 0.6844, 0.0745, 0.7298], ["O", 0.5755, 0.8932, 0.9423], ["O", 0.5529, 0.86, 0.7207], ["Be", 0.3159, 0.6655, 0.7925], ["Hf", 0.5755, 0.7592, 0.8931], ["O", 0.2191, 0.2809, 0.7593], ["O", 0.2459, 0.7538, 0.5244], ["O", 0.4609, 0.0515, 0.7396], ["Be", 0.6873, 0.2342, 0.8864], ["Be", 0.2905, 0.9218, 0.6978], ["O", 0.7003, 0.4959, 0.7931], ["O", 0.7611, 0.5203, 0.938], ["Be", 0.1311, 0.0077, 0.7561], ["O", 0.8563, 0.4964, 0.7248], ["O", 0.3805, 0.9525, 0.6598], ["Hf", 0.8526, 0.1338, 0.7525], ["Hf", 0.8865, 0.1537, 0.6435], ["O", 0.9492, 0.9586, 0.8735], ["Be", 0.8003, 0.3862, 0.7002], ["O", 0.0411, 0.9032, 0.749], ["O", 0.6751, 0.8197, 0.7859], ["O", 0.1925, 0.7503, 0.8048], ["O", 0.0039, 0.2998, 0.8312], ["Hf", 0.4126, 0.3115, 0.5574], ["O", 0.0033, 0.5013, 0.9235], ["O", 0.1038, 0.5658, 0.5929], ["O", 0.1975, 0.0155, 0.8047], ["Be", 0.4618, 0.8657, 0.6233], ["Be", 0.8778, 0.0572, 0.5623], ["O", 0.7368, 0.5983, 0.5935], ["O", 0.7442, 0.774, 0.5208], ["O", 0.4806, 0.1945, 0.6722], ["O", 0.5039, 0.6839, 0.9505], ["Hf", 0.6514, 0.6487, 0.6496], ["Be", 0.2428, 0.8289, 0.5657], ["Be", 0.549, 0.0355, 0.9346], ["Hf", 0.6364, 0.1055, 0.582], ["O", 0.0446, 0.2352, 0.6441], ["O", 0.7948, 0.2676, 0.7916], ["Hf", 0.0745, 0.9799, 0.9154], ["Be", 0.1673, 0.1801, 0.6378], ["O", 0.7524, 0.419, 0.6494], ["O", 0.1136, 0.116, 0.4855], ["Hf", 0.356, 0.5944, 0.8934], ["O", 0.1789, 0.591, 0.8917], ["O", 0.4183, 0.043, 0.9156], ["O", 0.4377, 0.2872, 0.9598], ["O", 0.1953, 0.0631, 0.6155], ["O", 0.0296, 0.1789, 0.954], ["O", 0.0461, 0.6643, 0.7218], ["Hf", 0.7116, 0.5157, 0.8585], ["Hf", 0.0264, 0.7397, 0.7822], ["O", 0.3028, 0.5598, 0.7507], ["Be", 0.4213, 0.9941, 0.5499], ["O", 0.2129, 0.0364, 0.9603], ["O", 0.3526, 0.9068, 0.5814], ["O", 0.3248, 0.2194, 0.8428], ["O", 0.443, 0.3144, 0.7486], ["Hf", 0.0825, 0.2946, 0.7077], ["O", 0.4777, 0.4245, 0.5139], ["O", 0.0208, 0.8429, 0.9555], ["Hf", 0.2985, 0.8789, 0.8294], ["O", 0.6182, 0.1181, 0.898], ["O", 0.5437, 0.5658, 0.8797], ["Be", 0.2808, 0.327, 0.8755], ["Be", 0.7453, 0.5496, 0.7463], ["Be", 0.3071, 0.9908, 0.6194], ["O", 0.8624, 0.4242, 0.8698], ["Be", 0.2279, 0.5126, 0.6061], ["O", 0.6311, 0.353, 0.8772], ["O", 0.8023, 0.0064, 0.9452], ["O", 0.0943, 0.4634, 0.698], ["O", 0.2868, 0.592, 0.644], ["Be", 0.9623, 0.552, 0.6983], ["O", 0.3873, 0.4088, 0.8912], ["O", 0.6956, 0.1406, 0.645], ["O", 0.2258, 0.9096, 0.8917], ["O", 0.3549, 0.8804, 0.978], ["O", 0.5749, 0.2926, 0.5913], ["Hf", 0.7915, 0.022, 0.8771], ["O", 0.9184, 0.59, 0.6487], ["O", 0.8715, 0.361, 0.974], ["Be", 0.779, 0.6967, 0.5639], ["Hf", 0.5646, 0.0348, 0.6809], ["O", 0.3015, 0.7848, 0.7089], ["O", 0.5838, 0.159, 0.8096], ["O", 0.4556, 0.1214, 0.5624], ["O", 0.4661, 0.9413, 0.5074], ["Hf", 0.0486, 0.469, 0.8567], ["O", 0.5146, 0.5063, 0.6508], ["O", 0.2293, 0.0275, 0.7193], ["O", 0.7259, 0.7991, 0.6479], ["Be", 0.1335, 0.2124, 0.9228], ["O", 0.9036, 0.4224, 0.5818], ["Be", 0.8125, 0.8768, 0.7763], ["O", 0.3187, 0.502, 0.9588], ["Hf", 0.4652, 0.1272, 0.8591], ["O", 0.6299, 0.1344, 0.4944], ["Be", 0.1054, 0.5804, 0.9329], ["O", 0.4902, 0.7259, 0.6322], ["O", 0.2886, 0.2566, 0.5156], ["O", 0.6754, 0.6452, 0.7184], ["O", 0.6747, 0.8937, 0.8621], ["O", 0.8778, 0.7938, 0.8098], ["O", 0.1325, 0.8471, 0.5955], ["O", 0.5944, 0.1023, 0.9826], ["O", 0.8948, 0.7683, 0.5712], ["O", 0.4016, 0.7754, 0.7843], ["O", 0.6662, 0.3457, 0.7176], ["O", 0.4942, 0.4033, 0.8182], ["Be", 0.879, 0.4489, 0.9234], ["Hf", 0.0065, 0.7202, 0.6155], ["Be", 0.423, 0.606, 0.6395], ["Be", 0.3116, 0.9672, 0.929], ["O", 0.7279, 0.6873, 0.865], ["Be", 0.8676, 0.2892, 0.8388], ["O", 0.0364, 0.1455, 0.7621], ["O", 0.6148, 0.6121, 0.482], ["O", 0.4501, 0.98, 0.826], ["Hf", 0.6194, 0.323, 0.7803], ["Be", 0.8341, 0.4991, 0.6174], ["O", 0.9304, 0.9719, 0.5177], ["Hf", 0.3355, 0.4153, 0.7907], ["Be", 0.6707, 0.7792, 0.735], ["Hf", 0.1427, 0.1931, 0.8183], ["O", 0.407, 0.7668, 0.8747], ["O", 0.7948, 0.0114, 0.7986], ["Hf", 0.5947, 0.9873, 0.7804], ["O", 0.2013, 0.3841, 0.8368], ["O", 0.0437, 0.4611, 0.5173], ["O", 0.7568, 0.9844, 0.562], ["Hf", 0.3503, 0.1813, 0.7204], ["O", 0.1326, 0.6348, 0.9807], ["O", 0.9115, 0.0441, 0.6943], ["O", 0.1215, 0.1323, 0.8817], ["O", 0.2356, 0.2432, 0.6748], ["Be", 0.5099, 0.4224, 0.8694], ["Be", 0.0197, 0.4797, 0.5665], ["O", 0.9644, 0.8333, 0.6636], ["Be", 0.8435, 0.3199, 0.5558], ["O", 0.8123, 0.198, 0.8729], ["Be", 0.7492, 0.789, 0.8314], ["Be", 0.8294, 0.8785, 0.5414], ["O", 0.3404, 0.5713, 0.8286], ["O", 0.8184, 0.8468, 0.7256]]}, "definitions": "The barrier for holes is the channel's valence edge less the insulator's, and that for electrons is the insulator's conduction edge less the channel's. By our own rule, the glass's valence edge passes over one filled level for every 20 anions, which in oxides usually puts it 0.2 to 0.7 eV under the highest, and with nitrogen can put it further. Its conduction edge passes over up to as many empty levels that are spread over fewer than ten atoms.", "run_times": ["r²SCAN and HSE06 on the channel's crystal in our DFT code (8 atoms): 44 s on 16 vCPUs (Intel Xeon).", "melt, quench and vibrations of the glass with PET-MAD, 6 runs (120 atoms): 1,316 to 4,186 s each on 4 vCPUs (AMD EPYC, Intel Xeon).", "r²SCAN relaxation of the glass in our DFT code, 6 runs (120 atoms): 196 to 1,055 s each on 16 vCPUs (AMD EPYC, Intel Xeon).", "levels of the glass in our DFT code, once with HSE06 and twice with dielectric-dependent PBE0, 6 runs (120 atoms): 458 to 954 s each on 16 vCPUs (AMD EPYC, Intel Xeon).", "melt and quench of the insulator on the channel with PET-MAD, 10 runs (248 atoms): 829 to 1,494 s each on 16 vCPUs (AMD EPYC, Intel Xeon).", "r²SCAN relaxation of the stack in our DFT code, 10 runs (248 atoms): 217 to 675 s each on 16 vCPUs (AMD EPYC, Intel Xeon)."]}